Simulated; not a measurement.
{"material": "Al(001) on V-ended VB₂(0001) (aluminium diboride structure)", "family": "metal films on borides", "design": {"metal": "Al(001)", "substrate": "VB2(0001):V"}, "interface": "Al(001) on V-ended VB₂(0001) (aluminium diboride structure)", "metal_structure": "fcc", "model": "A clean film on a clean face, at 0 K. It is strained to a common cell with at least six of its atoms to a layer, and never to a smaller one or a multiple of that, even where the two lattices match, so it usually meets the face at many different sites. The work of adhesion is the work to part them, or twice the metal's surface energy if that is less. The contact angle follows from it by the Young–Dupré equation.", "method": "r²SCAN+rVV10 with PAW at 450 eV, in the DFT code. The learned potential PET-MAD searched for the face's reconstruction and the film's placing, and DFT relaxed the lowest that it found, with the ceramic's lower half held and the film's outer layers rigid. There is no dipole correction. Each material's crystal and surface energy, and an insulator's band edges, were calculated once beforehand, and aren't among this design's timed runs.", "check_against_measurements": {"summary": "The work of adhesion was compared with published wetting, mostly read at second hand (Samsonov 1973, Passerone 2006 and 2007, and others). Nearly all is of liquid drops, whose works were divided by 0.78, the median ratio of the liquids' measured tensions to the calculated surface energies. On 18 pairs, changes were 1.21 J/m² off, against 1.36 for predicting none. All 18 were calculated to wet fully, though 13 were measured at over 90°, perhaps on oxidised faces. Each value is then twice the metal's surface energy, whatever the substrate. With one disputed pair, Cu on TiB₂, the method is no better than predicting no change. The height is unchecked. Those pairs are all on TiB₂, ZrB₂ and HfB₂, so the other borides are unchecked, as are films of Sb, Bi and compounds.", "properties": {"work of adhesion": {"bar": "missed, with an error in a change of 1.21 J/m² where at most 0.45 was allowed, and 55% of signs right where 80% were needed", "least_change_taken_as_resolved": "1.3 J/m²"}}}, "known_limit": "The work to part is the strained film's, while the metal's surface energy is the unstrained one. The contact angle, the cap on the work of adhesion and any interface energy therefore mix the two, and may be biased where the strain changes the film's area by over 5%, as it does in this cell. The size of that bias wasn't calculated.", "caution": "Some of these results are doubtful; see the notes after them.", "work_of_adhesion_J_per_m2": 2.39, "work_to_part_J_per_m2": 4.23, "work_to_part_before_sides_relax_J_per_m2": 4.48, "work_to_part_by_PET_MAD_J_per_m2": 4.08, "given_back_as_sides_relax_J_per_m2": {"film": 0.18, "ceramic": 0.07}, "contact_angle_degrees": 0, "metal_surface_energy_J_per_m2": 1.2, "ceramic_surface_energy_mean_of_both_faces_J_per_m2": 3.79, "first_layer_above_highest_ceramic_atom_angstrom": 2.03, "first_layer_to_nearest_ceramic_atom": {"Al–B": {"least_angstrom": 3.45, "mean_angstrom": 3.52, "film_atoms": 11, "film_atoms_near_the_least": 11, "near_means_within_angstrom": 0.35}, "Al–V": {"least_angstrom": 2.49, "mean_angstrom": 2.6, "film_atoms": 11, "film_atoms_near_the_least": 11, "near_means_within_angstrom": 0.35}}, "in_the_top_angstrom_of_a_cell_of_the_bare_face": "1 V", "area_angstrom2": 92.5, "film_principal_strains": [0.0576, -0.0008], "angle_as_laid_between_film_shortest_in_plane_bond_and_face_shortest_repeat_degrees": 13.9, "k_mesh": [3, 3, 1], "structure_relaxed_by_PET_MAD": {"cell_angstrom": [[-8.95, 0.0, 0.0], [2.983, -10.335, 0.0], [0.0, 0.0, 26.703]], "elements": ["B", "B", "B", "B", "B", "B", "B", "B", "B", "B", "B", "B", "B", "B", "B", "B", "B", "B", "B", "B", "B", "B", "B", "B", "V", "V", "V", "V", "V", "V", "V", "V", "V", "V", "V", "V", "B", "B", "B", "B", "B", "B", "B", "B", "B", "B", "B", "B", "B", "B", "B", "B", "B", "B", "B", "B", "B", "B", "B", "B", "V", "V", "V", "V", "V", "V", "V", "V", "V", "V", "V", "V", "B", "B", "B", "B", "B", "B", "B", "B", "B", "B", "B", "B", "B", "B", "B", "B", "B", "B", "B", "B", "B", "B", "B", "B", "V", "V", "V", "V", "V", "V", "V", "V", "V", "V", "V", "V", "Al", "Al", "Al", "Al", "Al", "Al", "Al", "Al", "Al", "Al", "Al", "Al", "Al", "Al", "Al", "Al", "Al", "Al", "Al", "Al", "Al", "Al", "Al", "Al", "Al", "Al", "Al", "Al", "Al", "Al", "Al", "Al", "Al", "Al", "Al", "Al", "Al", "Al", "Al", "Al", "Al", "Al", "Al", "Al"], "positions_angstrom": [[-4.475, -6.028, 5.5], [-5.967, -3.444, 5.5], [-7.458, -0.861, 5.5], [-1.492, -6.028, 5.5], [-2.983, -3.444, 5.5], [-4.475, -0.861, 5.5], [-2.983, -8.612, 5.5], [1.492, -6.028, 5.5], [0.0, -3.444, 5.5], [-1.492, -0.861, 5.5], [0.0, -8.612, 5.5], [-5.967, -8.612, 5.5], [-2.983, -6.889, 5.5], [-4.475, -4.306, 5.5], [-5.967, -1.722, 5.5], [0.0, -6.889, 5.5], [-1.492, -4.306, 5.5], [-2.983, -1.722, 5.5], [-1.492, -9.473, 5.5], [-5.967, -6.889, 5.5], [-7.458, -4.306, 5.5], [0.0, -1.722, 5.5], [1.492, -9.473, 5.5], [-4.475, -9.473, 5.5], [-4.475, -7.751, 7.028], [-5.967, -5.167, 7.028], [-7.459, -2.584, 7.028], [-1.492, -7.751, 7.028], [-2.984, -5.167, 7.028], [-4.475, -2.584, 7.028], [-2.984, -10.335, 7.028], [1.492, -7.751, 7.028], [-0.0, -5.167, 7.028], [-1.492, -2.584, 7.028], [-0.0, -10.335, 7.028], [2.983, -10.335, 7.028], [-4.475, -6.029, 8.507], [-5.967, -3.445, 8.507], [-7.459, -0.861, 8.507], [-1.492, -6.029, 8.507], [-2.983, -3.445, 8.507], [-4.475, -0.861, 8.507], [-2.983, -8.612, 8.507], [1.492, -6.029, 8.507], [0.0, -3.445, 8.507], [-1.492, -0.861, 8.507], [0.0, -8.612, 8.507], [-5.967, -8.612, 8.507], [-2.983, -6.89, 8.507], [-4.475, -4.306, 8.507], [-5.967, -1.722, 8.507], [-0.0, -6.89, 8.507], [-1.492, -4.306, 8.507], [-2.983, -1.722, 8.507], [-1.492, -9.474, 8.507], [-5.967, -6.89, 8.507], [-7.459, -4.306, 8.507], [-0.0, -1.722, 8.507], [1.492, -9.474, 8.507], [-4.475, -9.474, 8.507], [-4.471, -7.746, 9.986], [-5.965, -5.163, 10.002], [-7.457, -2.585, 10.008], [-1.491, -7.748, 9.987], [-2.979, -5.161, 10.014], [-4.476, -2.587, 10.015], [-5.967, -0.002, 9.992], [1.492, -7.75, 9.979], [0.001, -5.163, 10.009], [-1.49, -2.586, 10.005], [-2.986, -0.006, 9.988], [0.002, -0.002, 9.986], [-4.467, -6.022, 11.542], [-5.968, -3.448, 11.584], [-7.458, -0.852, 11.558], [-1.482, -6.025, 11.551], [-2.982, -3.444, 11.604], [-4.481, -0.862, 11.561], [-2.983, -8.605, 11.525], [1.491, -6.033, 11.532], [0.007, -3.444, 11.587], [-1.492, -0.859, 11.547], [-0.003, -8.619, 11.508], [-5.964, -8.609, 11.505], [-2.976, -6.882, 11.547], [-4.472, -4.305, 11.606], [-5.972, -1.718, 11.555], [0.002, -6.892, 11.534], [-1.483, -4.303, 11.586], [-2.989, -1.723, 11.554], [-1.496, -9.476, 11.51], [-5.965, -6.89, 11.521], [-7.457, -4.308, 11.578], [0.005, -1.714, 11.545], [1.489, -9.479, 11.497], [-4.472, -9.465, 11.514], [-4.48, -7.742, 12.893], [-5.98, -5.238, 12.954], [-7.452, -2.554, 12.974], [-1.479, -7.78, 12.889], [-2.94, -5.205, 12.982], [-4.509, -2.554, 12.968], [-5.97, 0.048, 12.937], [1.492, -7.792, 12.865], [0.023, -5.219, 12.994], [-1.473, -2.541, 12.953], [-2.991, 0.029, 12.924], [0.002, 0.059, 12.918], [-3.821, -14.353, 15.087], [-7.381, -6.619, 15.067], [-4.609, -9.158, 15.006], [-5.907, -11.71, 15.04], [-6.902, -14.203, 15.089], [-7.52, -16.802, 15.103], [-7.6, -9.394, 14.955], [-8.965, -12.072, 15.009], [-1.461, -16.438, 15.02], [-10.482, -9.36, 15.015], [-2.944, -11.799, 15.112], [-1.999, -13.778, 17.159], [-2.86, -16.615, 17.328], [-3.171, -7.365, 17.196], [-3.86, -10.16, 17.318], [-4.741, -12.915, 17.233], [-5.595, -15.676, 17.163], [-6.555, -9.151, 17.326], [-7.448, -12.023, 17.293], [-8.358, -14.884, 17.229], [-9.294, -8.162, 17.185], [-10.105, -10.998, 17.266], [-3.774, -14.793, 19.208], [-7.571, -7.277, 19.208], [-4.859, -8.216, 19.208], [-5.672, -11.035, 19.208], [-6.486, -13.853, 19.208], [-7.3, -16.672, 19.208], [-8.385, -10.095, 19.208], [-9.198, -12.914, 19.208], [-1.062, -15.732, 19.208], [-11.097, -9.156, 19.208], [-2.96, -11.974, 19.208], [-2.011, -13.853, 21.203], [-2.825, -16.672, 21.203], [-3.096, -7.276, 21.203], [-3.91, -10.095, 21.203], [-4.723, -12.914, 21.203], [-5.537, -15.732, 21.203], [-6.622, -9.156, 21.203], [-7.435, -11.974, 21.203], [-8.249, -14.793, 21.203], [-9.334, -8.216, 21.203], [-10.148, -11.035, 21.203]]}, "structure_relaxed_by_DFT": {"cell_angstrom": [[-8.95, 0.0, 0.0], [2.983, -10.335, 0.0], [0.0, 0.0, 26.703]], "elements": ["B", "B", "B", "B", "B", "B", "B", "B", "B", "B", "B", "B", "B", "B", "B", "B", "B", "B", "B", "B", "B", "B", "B", "B", "V", "V", "V", "V", "V", "V", "V", "V", "V", "V", "V", "V", "B", "B", "B", "B", "B", "B", "B", "B", "B", "B", "B", "B", "B", "B", "B", "B", "B", "B", "B", "B", "B", "B", "B", "B", "V", "V", "V", "V", "V", "V", "V", "V", "V", "V", "V", "V", "B", "B", "B", "B", "B", "B", "B", "B", "B", "B", "B", "B", "B", "B", "B", "B", "B", "B", "B", "B", "B", "B", "B", "B", "V", "V", "V", "V", "V", "V", "V", "V", "V", "V", "V", "V", "Al", "Al", "Al", "Al", "Al", "Al", "Al", "Al", "Al", "Al", "Al", "Al", "Al", "Al", "Al", "Al", "Al", "Al", "Al", "Al", "Al", "Al", "Al", "Al", "Al", "Al", "Al", "Al", "Al", "Al", "Al", "Al", "Al", "Al", "Al", "Al", "Al", "Al", "Al", "Al", "Al", "Al", "Al", "Al"], "positions_angstrom": [[-4.475, -6.028, 5.5], [-5.967, -3.444, 5.5], [-7.458, -0.861, 5.5], [-1.492, -6.028, 5.5], [-2.983, -3.444, 5.5], [-4.475, -0.861, 5.5], [-2.983, -8.612, 5.5], [1.492, -6.028, 5.5], [0.0, -3.444, 5.5], [-1.492, -0.861, 5.5], [0.0, -8.612, 5.5], [-5.967, -8.612, 5.5], [-2.983, -6.889, 5.5], [-4.475, -4.306, 5.5], [-5.967, -1.722, 5.5], [0.0, -6.889, 5.5], [-1.492, -4.306, 5.5], [-2.983, -1.722, 5.5], [-1.492, -9.473, 5.5], [-5.967, -6.889, 5.5], [-7.458, -4.306, 5.5], [0.0, -1.722, 5.5], [1.492, -9.473, 5.5], [-4.475, -9.473, 5.5], [-4.475, -7.751, 7.028], [-5.967, -5.167, 7.028], [-7.459, -2.584, 7.028], [-1.492, -7.751, 7.028], [-2.984, -5.167, 7.028], [-4.475, -2.584, 7.028], [-2.984, -10.335, 7.028], [1.492, -7.751, 7.028], [-0.0, -5.167, 7.028], [-1.492, -2.584, 7.028], [-0.0, -10.335, 7.028], [2.983, -10.335, 7.028], [-4.475, -6.029, 8.507], [-5.967, -3.445, 8.507], [-7.459, -0.861, 8.507], [-1.492, -6.029, 8.507], [-2.983, -3.445, 8.507], [-4.475, -0.861, 8.507], [-2.983, -8.612, 8.507], [1.492, -6.029, 8.507], [0.0, -3.445, 8.507], [-1.492, -0.861, 8.507], [0.0, -8.612, 8.507], [-5.967, -8.612, 8.507], [-2.983, -6.89, 8.507], [-4.475, -4.306, 8.507], [-5.967, -1.722, 8.507], [0.0, -6.89, 8.507], [-1.492, -4.306, 8.507], [-2.983, -1.722, 8.507], [-1.492, -9.474, 8.507], [-5.967, -6.89, 8.507], [-7.459, -4.306, 8.507], [0.0, -1.722, 8.507], [1.492, -9.474, 8.507], [-4.475, -9.474, 8.507], [-4.47, -7.743, 9.999], [-5.964, -5.164, 10.015], [-7.457, -2.586, 10.018], [-1.492, -7.746, 10.002], [-2.978, -5.162, 10.023], [-4.478, -2.588, 10.022], [-5.968, -0.002, 10.005], [1.491, -7.75, 9.993], [0.001, -5.163, 10.02], [-1.492, -2.586, 10.015], [-2.988, -0.007, 9.999], [0.001, -0.001, 9.997], [-4.467, -6.017, 11.545], [-5.97, -3.449, 11.575], [-7.457, -0.858, 11.55], [-1.484, -6.021, 11.56], [-2.98, -3.444, 11.585], [-4.482, -0.866, 11.555], [-2.983, -8.606, 11.524], [1.491, -6.03, 11.537], [0.006, -3.445, 11.58], [-1.492, -0.862, 11.538], [-0.003, -8.62, 11.508], [-5.962, -8.611, 11.503], [-2.976, -6.878, 11.549], [-4.472, -4.305, 11.591], [-5.969, -1.722, 11.556], [0.002, -6.887, 11.54], [-1.481, -4.301, 11.581], [-2.989, -1.727, 11.548], [-1.496, -9.48, 11.514], [-5.966, -6.885, 11.523], [-7.458, -4.304, 11.572], [0.005, -1.716, 11.541], [1.488, -9.482, 11.498], [-4.473, -9.467, 11.513], [-4.48, -7.737, 12.882], [-5.982, -5.212, 12.944], [-7.453, -2.558, 12.965], [-1.478, -7.78, 12.882], [-2.955, -5.178, 12.977], [-4.491, -2.572, 12.955], [-5.98, 0.04, 12.929], [1.496, -7.798, 12.856], [0.022, -5.2, 13.001], [-1.481, -2.545, 12.932], [-2.993, 0.011, 12.91], [-0.0, 0.046, 12.902], [-3.932, -14.367, 15.088], [-7.443, -6.637, 15.06], [-4.612, -9.136, 14.992], [-5.817, -11.705, 15.028], [-6.905, -14.168, 15.093], [-7.527, -16.794, 15.091], [-7.615, -9.42, 14.941], [-8.94, -12.083, 14.994], [-1.504, -16.421, 15.011], [-10.514, -9.348, 15.0], [-2.909, -11.828, 15.093], [-2.031, -13.808, 17.154], [-2.864, -16.625, 17.32], [-3.17, -7.366, 17.212], [-3.882, -10.181, 17.294], [-4.75, -12.923, 17.242], [-5.586, -15.684, 17.163], [-6.561, -9.159, 17.329], [-7.441, -12.021, 17.27], [-8.333, -14.887, 17.234], [-9.288, -8.175, 17.199], [-10.113, -11.015, 17.268], [-3.778, -14.8, 19.216], [-7.576, -7.284, 19.216], [-4.863, -8.224, 19.216], [-5.677, -11.042, 19.216], [-6.491, -13.861, 19.216], [-7.304, -16.68, 19.216], [-8.389, -10.103, 19.216], [-9.203, -12.921, 19.216], [-1.066, -15.74, 19.216], [-11.101, -9.163, 19.216], [-2.965, -11.982, 19.216], [-2.015, -13.861, 21.211], [-2.829, -16.68, 21.211], [-3.1, -7.284, 21.211], [-3.914, -10.103, 21.211], [-4.728, -12.921, 21.211], [-5.541, -15.74, 21.211], [-6.626, -9.163, 21.211], [-7.44, -11.982, 21.211], [-8.254, -14.8, 21.211], [-9.338, -8.224, 21.211], [-10.152, -11.042, 21.211]]}, "work_of_adhesion_is_capped": "The calculated work to part is larger than the metal's own work of cohesion, so the work of adhesion is the latter. The work to part is the interface's, and a margin of under about 0.1 J/m² doesn't settle which would break first.", "notes_on_the_results": {"warnings": ["The first layer's atoms have moved sideways against one another by 0.7 Å in rms, so that layer has turned or rearranged under the rest of the film, and the results are for that structure. In PET-MAD this placing takes 4.08 J/m² to part, against a median of 4.07 for all 16."]}, "run_times": ["search of a film's placings with PET-MAD (152 atoms): 226 s on 16 vCPUs (AMD EPYC).", "r²SCAN+rVV10 relaxation of a slab, 5 runs (44 to 152 atoms): 47 to 965 s each on 16 vCPUs (AMD EPYC, Intel Xeon)."]}